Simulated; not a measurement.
{"formula": "Sc2ZrCo", "space_group": "Cmcm", "property": "electric field gradients and quadrupole couplings", "method": {"name": "r²SCAN", "program": "dft", "known_error": "In our tests on 74 crystals, 83 quadrupole couplings of various elements lay typically 10% from the measured ones, and within 25% four times in five, though small ones can be far off."}, "notes": ["The gradients are for atoms at rest. Vzz is the tensor's principal value of largest size. A coupling is the size of eQVzz/h, for the isotope's tabulated quadrupole moment Q (Stone, IAEA, INDC(NDS)-0833, 2021).", "The remaining notes are on the crystal's structure and ground state.", "r²SCAN puts the magnetic metals Cr, Fe and Co too low in energy beside many of their compounds, so one that has been made can seem unstable, most of all where that element is among its competing phases."], "caution": "Some of these results are doubtful; see the notes after them.", "structure": {"cell": {"a": 3.302, "b": 10.996, "c": 8.872}, "sites": [["Sc", "8f", 0, 0.1386, 0.071], ["Zr", "4c", 0, 0.4255, 0.25], ["Co", "4c", 0, 0.7553, 0.25]], "relaxed_in": "r²SCAN", "starting_structure": "a calculated one from the Alexandria database"}, "values": {"sites": {"Sc": {"Vzz_1e21_V_per_m2": -2.37, "asymmetry": 0.24, "Vzz_axis": "at 43° to its shortest bond (to Co)", "isotope": "45Sc", "quadrupole_coupling_size_MHz": 12.6, "highest_NQR_line_MHz": 2.68}, "Zr": {"Vzz_1e21_V_per_m2": -2.72, "asymmetry": 0.89, "isotope": "91Zr", "quadrupole_coupling_size_MHz": 11.6, "highest_NQR_line_MHz": 3.12}, "Co": {"Vzz_1e21_V_per_m2": 7.0, "asymmetry": 0.95, "isotope": "59Co", "quadrupole_coupling_size_MHz": 71.1, "highest_NQR_line_MHz": 13.7}}}, "ground_state": {"method": "r²SCAN", "program": "dft", "energy_above_hull_meV_per_atom": 52, "magnetic_order": "none"}, "notes_on_the_results": {"notes": ["At Zr and Co, a coarser mesh of k-points may change the gradient by up to a quarter, or by 0.04 × 10²¹ V/m² where it is small.", "Where the asymmetry is near 1, Vzz's sign and axis say little."]}, "run_times": {"this_property": ["r²SCAN single point with electric field gradients, 2 runs (8 atoms): 14 s (1,176 k-points) and 26 s (2,430 k-points) on 16 vCPUs (AMD EPYC)."]}}